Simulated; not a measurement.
{"property": "cleavage", "host": "ZrN", "host_structure": "rock-salt", "plane": "(1 1 0)", "series": ["The cleavage of rock-salt ZrN", "The cleavage of rock-salt crystals on (1 1 0)"], "definition": "The work of separation is the energy to part the crystal at a cut, per unit area, and so is the sum of the two new faces' energies. The rigid one moves the two sides apart with no atom relaxed, and the traction is its slope with the opening. The cut is the one with the lowest relaxed work that was found in the plane's own cell, and the lowest work also counts any wider cell that was searched. Griffith's toughness is the stress intensity at which a sharp mode-I crack on this plane releases the lowest work, by anisotropic elasticity in plane strain. It is given as a range over the directions of the crack's front. It leaves out lattice trapping and plastic flow, so a ductile metal's real toughness is far higher. The z axis is the plane's normal, so a slab's upper face is (1 1 0).", "method": "r²SCAN in VASP 6.6.1 (a patched build), on 20 atoms that are 16.2 Å thick, in a cell of 3.24 × 4.59 Å, with about 12.5 Å of vacuum once they're apart. The learned potential PET-MAD ranked 2 cuts of the plane's own cell, and searched the lowest for other forms, in 34 relaxations from shakes and bursts of heat. It searched 3 doubled cells likewise, for reconstructions and stepped cuts, in 896 more. r²SCAN then relaxed the starts that are listed, and every value and structure here is DFT's. No atom was added or removed, and a reconstruction of a longer period would be missed. Forms in which N or O pairs as in a molecule were left out, where there was any other. Proposed forms in which a layer peels off were left out, since in a metastable crystal they begin another phase. So were clean faces on which the search's heat or hard shakes had put an atom on another element's site, or sunk one metal below another, which takes diffusion. The slab's middle, with 4 of its atoms, was held as in the crystal. The rest was relaxed on 50 k-points, and the energy is on 144 k-points, with Methfessel–Paxton smearing of 0.2 eV and, where its faces differ, a dipole correction. A relaxation had that only if the slab has a gap and its two vacuum levels differ by over 1 eV. The closed cell has the same points in the plane, and its cut was opened by lengthening its third vector, with fewer points along that as it opens, which can move the curve's tail by up to 3% of the work. All values are from plane waves to 600 eV and the PAW datasets Zr_sv_GW and N_GW_new. Stresses were corrected for the basis's Pulay stress. Moments, parallel on each face, were tried on any d elements among the atoms that lose bonds, and then also on any C or N that loses about three or more. A magnetic state is given if it's over 4 meV lower, so where moments are just setting in, a traction can be too high by a few per cent of the peak. PBEsol, RPBE and r²SCAN+rVV10 repeated the key energies, and the traction at r²SCAN's peak, as single points on its structures, strained to their own lattices, but for r²SCAN+rVV10, which is on r²SCAN's. The other functionals had the starting moments of r²SCAN's magnetic states, and tried no others. Bader's charges are from critic2. Neighbours are listed out to 2.80 Å, or to 1.22 times the nearest one's distance if that is more, and gaps are those on the k-mesh. There is no spin–orbit coupling, zero-point motion or temperature.", "known_errors": "The main method missed its check against published measurements, most of them taken from abstracts or at second hand: Griffith's toughness was off by 64% (1.3 MPa√m) at the median of 12 measured planes of metallic crystals, and too low in 9, as plastic flow adds to the real one, and the order was right in 60% of the pairs whose measurements differ by over 30%. The plane of lowest toughness was one that is seen to cleave most readily in 36 of 47 crystals. In a sample of planes, a finer k-mesh or a thicker slab moved the work by under 1%, but by 3% where a face reconstructs deeply. Single points in a second code, our DFT code, on the same structures gave most works within 2%, and all within about 4%. With dispersion a slab still attracts its images: twice the vacuum raised such functionals' works by up to 0.013 J/m², which is 3% of a layered crystal's. A harder search of the wider cells was then added wherever a wider form competes, except in metallic elements, but such a plane may have a still lower one. The traction is that of the cut of the lowest rigid work, and on the learned potential another cut's peak is over 10% lower in 4% of planes.", "doubts": ["Some of these results are doubtful; see the notes after them."], "rigid_work_of_separation_J_per_m2": {"r2SCAN": 6.0, "PBEsol": 6.33, "RPBE": 5.16, "r2SCAN+rVV10": 6.57}, "relaxed_work_of_separation_J_per_m2": {"r2SCAN": 5.48, "PBEsol": 5.9, "RPBE": 4.7, "r2SCAN+rVV10": 6.04}, "relaxed_work_of_separation_in_a_wider_cell_J_per_m2": {"r2SCAN": 4.51, "PBEsol": 4.77, "RPBE": 3.63, "r2SCAN+rVV10": 5.11}, "agreement_on_the_lowest_work": "The methods span 1.48 J/m², or 33% of their mean size.", "peak_traction_GPa": {"r2SCAN": 40.6, "PBEsol": 42.0, "RPBE": 35.4, "r2SCAN+rVV10": 42.1}, "agreement_on_the_traction": "The methods span 6.7 GPa, or 17% of their mean size.", "opening_at_the_peak_r2SCAN_ang": 0.6, "Griffith_toughness_r2SCAN_MPa_sqrt_m": [1.33, 1.4], "stiffness_along_the_normal_r2SCAN_GPa": 459, "cut": {"bonds_broken_in_the_cell": "4 Zr–N of 2.29 Å", "outermost_atoms": "1 Zr + 1 N on both faces", "gap_between_its_atomic_planes_ang": 1.62, "bonds_broken_per_nm2": 26.9, "rigid_work_per_broken_bond_r2SCAN_eV": 1.39}, "perfect_crystal_r2SCAN": {"space_group": "Fm-3m (225)", "conventional_cell_to_which_the_indices_refer": {"a_ang": 4.586}, "atoms": [{"element": "Zr", "neighbours_ang": "6 N at 2.293", "bader_charge_e": 1.97}, {"element": "N", "neighbours_ang": "6 Zr at 2.293", "bader_charge_e": -1.97}]}, "rigid_opening_r2SCAN": {"columns": ["opening_ang", "energy_J_per_m2", "traction_GPa", "largest_moment_muB"], "rows": ["0 | 0.0 | -0.06 | –", "0.15 | 0.173 | 21.4 | –", "0.3 | 0.595 | 33.6 | –", "0.45 | 1.149 | 39.3 | –", "0.6 | 1.752 | 40.6 | –", "0.8 | 2.544 | 38.2 | –", "1.05 | 3.425 | 31.9 | –", "1.4 | 4.369 | 22.1 | –", "1.9 | 5.153 | 10.2 | 0.17", "2.6 | 5.606 | 4.17 | 0.22", "3.6 | 5.867 | 1.59 | 0.24", "apart | 6.004 | – | 0.25"]}, "starts_on_the_coarser_mesh_r2SCAN": [{"start": "the rigid cut", "work_J_per_m2": 5.66}, {"start": "a trial of moments", "work_J_per_m2": 5.48, "ended": "as the one given"}, {"start": "a shake of the best", "work_J_per_m2": 5.48}, {"start": "the potential's lowest", "cells": 2, "cut": "another, which is stepped", "work_J_per_m2": 4.55}, {"start": "the potential's lowest", "cells": 2, "cut": "another, which is stepped", "work_J_per_m2": 5.38}, {"start": "a trial of moments", "cells": 2, "cut": "another, which is stepped", "work_J_per_m2": 4.51, "ended": "as the one given"}], "relaxed_slab_r2SCAN": {"work_function_eV": 3.58, "moment_muB_per_cell": 1.32, "outermost_atoms_of_either_face": [{"element": "Zr", "depth_ang": 0.0, "moved_outwards_ang": -0.06, "moved_sideways_ang": 0.0, "neighbours_ang": "2 N at 2.214, 2 N at 2.294", "bader_charge_e": 1.6, "moment_muB": 0.24}, {"element": "N", "depth_ang": 0.08, "moved_outwards_ang": -0.13, "moved_sideways_ang": 0.0, "neighbours_ang": "2 Zr at 2.140, 2 Zr at 2.294", "bader_charge_e": -1.76, "moment_muB": -0.01}, {"element": "Zr", "depth_ang": 1.47, "moved_outwards_ang": 0.09, "moved_sideways_ang": 0.0, "neighbours_ang": "2 N at 2.140, 2 N at 2.293, 2 N at 2.365", "bader_charge_e": 2.09, "moment_muB": 0.01}, {"element": "N", "depth_ang": 1.51, "moved_outwards_ang": 0.06, "moved_sideways_ang": 0.0, "neighbours_ang": "2 Zr at 2.214, 2 Zr at 2.293, 2 Zr at 2.309", "bader_charge_e": -1.95, "moment_muB": 0.0}], "structure": {"cell_ang": [[3.243, 0.0, 0.0], [0.0, 4.586, 0.0], [0.0, 0.0, 27.1]], "atoms_ang": ["Zr 3.243 4.586 6.308", "N 0.000 -2.293 6.385", "Zr 4.864 6.879 7.781", "N 1.621 0.000 7.816", "Zr 6.486 9.172 9.459", "N 3.243 2.293 9.502", "Zr 8.107 11.465 11.120", "N 4.864 4.586 11.105", "Zr 9.728 13.758 12.736", "N 6.486 6.879 12.736", "Zr 11.350 16.051 14.357", "N 8.107 9.172 14.357", "Zr 12.971 18.344 15.972", "N 9.728 11.465 15.988", "Zr 14.593 20.637 17.634", "N 11.350 13.758 17.591", "Zr 16.214 22.930 19.312", "N 12.971 16.051 19.277", "Zr 17.836 25.223 20.784", "N 14.593 18.344 20.708"]}}, "slab_in_the_wider_cell_r2SCAN": {"cell": "4.59 × 6.49 Å", "sort": "a stepped cut, which shares the atoms otherwise between the sides", "work_function_eV": 2.49, "moment_muB_per_cell": 1.18, "outermost_atoms_of_either_face": [{"element": "N", "depth_ang": 0.0, "neighbours_ang": "2 Zr at 2.200, 2 Zr at 2.297", "bader_charge_e": -1.84, "moment_muB": -0.01}, {"element": "Zr", "depth_ang": 0.13, "neighbours_ang": "2 N at 2.076, 2 N at 2.297", "bader_charge_e": 1.98, "moment_muB": 0.01}, {"element": "N", "depth_ang": 1.5, "neighbours_ang": "1 Zr at 2.076, 1 Zr at 2.261, 2 Zr at 2.293, 1 Zr at 2.327", "bader_charge_e": -1.85, "moment_muB": 0.0}, {"element": "Zr", "depth_ang": 1.54, "neighbours_ang": "1 N at 2.200, 1 N at 2.233, 2 N at 2.293, 1 N at 2.323", "bader_charge_e": 1.78, "moment_muB": 0.08}], "structure": {"cell_ang": [[0.0, 4.586, 0.0], [-6.486, 0.0, 0.0], [0.0, 0.0, 28.7]], "atoms_ang": ["Zr 3.243 -4.586 6.488", "N 1.684 -4.586 7.858", "Zr 8.158 -6.879 7.895", "N 3.243 -2.293 6.354", "Zr 4.812 -6.879 7.895", "N 3.243 -6.879 9.483", "Zr 9.728 -9.172 9.586", "N 4.801 -4.586 7.858", "Zr 6.485 -9.172 9.367", "N 4.902 -9.172 11.111", "Zr 11.357 -11.465 11.118", "N 6.485 -6.879 9.506", "Zr 8.100 -11.465 11.118", "N 6.485 -11.465 12.736", "Zr 12.971 -13.758 12.736", "N 8.068 -9.172 11.111", "Zr 9.728 -13.758 12.736", "N 8.107 -13.758 14.357", "Zr 14.592 -16.051 14.357", "N 9.728 -11.465 12.736", "Zr 11.350 -16.051 14.357", "N 9.728 -16.051 15.978", "Zr 16.214 -18.344 15.978", "N 11.350 -13.758 14.357", "Zr 12.971 -18.344 15.978", "N 11.388 -18.344 17.603", "Zr 17.843 -20.637 17.596", "N 12.971 -16.051 15.978", "Zr 14.585 -20.637 17.596", "N 12.971 -20.637 19.208", "Zr 19.457 -22.930 19.347", "N 14.554 -18.344 17.603", "Zr 16.214 -22.930 19.128", "N 14.655 -22.930 20.856", "Zr 21.130 -25.223 20.819", "N 16.214 -20.637 19.231", "Zr 17.784 -25.223 20.819", "N 16.214 -25.223 22.360", "Zr 22.700 -27.516 22.226", "N 17.773 -22.930 20.856"]}}, "notes_on_the_results": {"doubts": ["From either of two starts, a single point for PBEsol's value kept under half the moments of the state that it repeats, so it may be another magnetic state's.", "r²SCAN gave the host's atoms at the faces moments of up to 0.25 μB, though the crystal isn't a magnet. It tends to overstate metals' magnetism."]}, "run_times": ["r²SCAN relaxation of the crystal, in VASP (2 atoms): 193 s on 16 vCPUs (AMD EPYC).", "a search of cuts and their faces on the learned potential PET-MAD (20 atoms): 71 s on 16 vCPUs (AMD EPYC).", "r²SCAN relaxation of a slab, in VASP, 2 runs (20 atoms): 913 to 2,106 s each on 16 vCPUs (AMD EPYC, Intel Xeon).", "r²SCAN relaxation of a slab, from a shake, in VASP (20 atoms): 3,211 s on 16 vCPUs (Intel Xeon).", "r²SCAN single point of the closed cell, in VASP (20 atoms): 979 s on 16 vCPUs (AMD EPYC).", "r²SCAN single point of a slab, in VASP, 2 runs (20 atoms): 1,955 to 2,396 s each on 16 vCPUs (AMD EPYC).", "r²SCAN single point of a partly opened cut, in VASP, 10 runs (20 atoms): 717 to 2,975 s each on 16 vCPUs (AMD EPYC, Intel Xeon).", "PBEsol relaxation of the crystal, in VASP (2 atoms): 30 s on 16 vCPUs (AMD EPYC).", "PBEsol single point of the closed cell, in VASP (20 atoms): 292 s on 16 vCPUs (AMD EPYC).", "PBEsol single point of a slab, in VASP, 4 runs (20 atoms): 769 to 1,675 s each on 16 vCPUs (AMD EPYC, Intel Xeon).", "PBEsol single point of a partly opened cut, in VASP (20 atoms): 371 s on 16 vCPUs (AMD EPYC).", "RPBE relaxation of the crystal, in VASP (2 atoms): 33 s on 16 vCPUs (AMD EPYC).", "RPBE single point of the closed cell, in VASP (20 atoms): 451 s on 16 vCPUs (AMD EPYC).", "RPBE single point of a slab, in VASP, 2 runs (20 atoms): 784 to 1,014 s each on 16 vCPUs (AMD EPYC, Intel Xeon).", "RPBE single point of a partly opened cut, in VASP (20 atoms): 347 s on 16 vCPUs (AMD EPYC).", "r²SCAN+rVV10 single point of the closed cell, in VASP (20 atoms): 605 s on 16 vCPUs (AMD EPYC).", "r²SCAN+rVV10 single point of a slab, in VASP, 3 runs (20 atoms): 1,862 to 1,905 s each on 16 vCPUs (AMD EPYC, Intel Xeon).", "r²SCAN+rVV10 single point of a partly opened cut, in VASP (20 atoms): 924 s on 16 vCPUs (AMD EPYC).", "a search of faces in a wider cell on the learned potential PET-MAD, 6 runs (40 atoms): 269 to 726 s each on 16 vCPUs (AMD EPYC, Intel Xeon).", "r²SCAN relaxation of a slab, in VASP, 5 runs (40 atoms): 1,168 to 5,273 s each on 32 vCPUs (AMD EPYC, Intel Xeon).", "r²SCAN single point of a slab, in VASP, 2 runs (40 atoms): 2,450 to 3,695 s each on 32 vCPUs (AMD EPYC).", "PBEsol single point of a slab, in VASP, 4 runs (40 atoms): 1,850 to 3,766 s each on 32 vCPUs (AMD EPYC, Intel Xeon).", "RPBE single point of a slab, in VASP, 2 runs (40 atoms): 2,189 to 3,119 s each on 32 vCPUs (AMD EPYC).", "r²SCAN+rVV10 single point of a slab, in VASP, 2 runs (40 atoms): 2,940 to 3,314 s each on 32 vCPUs (AMD EPYC).", "r²SCAN phonons and stiffness of the unstrained crystal, in VASP (32 atoms): 1,596 s on 32 vCPUs (AMD EPYC)."]}